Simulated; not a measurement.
{"formula": "Tl2PaI4Br2", "space_group": "C2/m", "property": "orbital make-up of the electronic states", "method": {"name": "r²SCAN+rVV10, with Löwdin's projections of the states", "program": "our DFT code", "known_error": "In our tests on 61 crystals, our DFT code and VASP agreed within 0.05 eV on a centre and 1 point on a share nine times in ten, but another choice of orbitals often changes a share by 10 to 60% of itself, and typically moves a centre by 0.1 eV, or by 0.3 for an early metal's d and 0.7 for a metal's p."}, "notes": ["Our DFT code projects the states on free atoms' orbitals, made orthogonal by Löwdin's method, and our own script averages over energy, so counts and shares are approximate.", "A shell's centre is the mean energy of the middle 80% of its filled states, over all its element's atoms, and its marks are the means around their 10% and 90% points. Its count includes its share of the bonds, so a formally empty shell has one too.", "Energies are from the valence-band top, and states are counted down to −12 eV, or −17 for Tl 6s, Tl 6p, Pa 6d, I 5p and Br 4p. A shell may have gaps between its marks, so its centre is a mean and needn't be a level. Weight in a distant band can pull a mark far out, and the centre too.", "In reality the 5f states of Pa are much changed by spin–orbit coupling and by correlation, which are left out, so their figures are only a rough guide.", "The shares of the highest filled and the lowest empty state are means over any states that are degenerate with them. Those within 0.3 eV can differ, since a flatter band nearby can outweigh that state.", "The rest of the states lies in shells that aren't named, such as most elements' outer s, or in no orbital, as between the atoms. Most metals' empty p shells aren't projected on, so their neighbours' counts and shares take in part of that weight.", "The d shell of Pa is wide enough to take in part of the neighbours' states, so its weight in the filled states can be too high.", "These states are calculated without spin–orbit coupling, which would split Br 4p, I 5p and Tl 6p.", "The remaining notes are on the crystal's structure and ground state.", "Few compounds of Pa have been made, so a missing competing phase is likelier than usual.", "A partly filled 5f shell has several states in r²SCAN, and a calculation can end in one that is up to 0.1 eV per atom above the lowest, with another gap and another ranking of the magnetic orders.", "r²SCAN puts the filled 5f levels of protactinium too high and the empty ones too low, so the real gap may be much wider than r²SCAN's, as it was by 1.5 to 2 eV in our tests of three dioxides.", "With spin–orbit coupling a gap in r²SCAN+rVV10 is usually too narrow, so it needn't be nearer the real one than the gap without.", "r²SCAN+rVV10 can choose the wrong magnetic order, or give one to a crystal that really has none."], "caution": "The crystal's structure or ground state is in some doubt; see the notes after the results.", "structure": {"cell": {"a": 13.355, "b": 8.182, "c": 8.182, "beta": 126.67}, "sites": [["Tl", "4i", 0.2402, 0, 0.734], ["Pa", "2a", 0, 0, 0], ["I", "8j", 0.0507, 0.2578, 0.3074], ["Br", "4i", 0.2498, 0, 0.1575]], "relaxed_in": "r²SCAN+rVV10", "starting_structure": "a calculated one from the Alexandria database"}, "values": {"filled_shells": {"Tl 6s": {"electrons_per_atom": 2.0, "centre_eV": -5.51, "lower_mark_eV": -6.2, "upper_mark_eV": -2.4}, "Tl 6p": {"electrons_per_atom": 0.8, "centre_eV": null, "lower_mark_eV": null, "upper_mark_eV": -2.4}, "Pa 6d": {"electrons_per_atom": 2.4, "centre_eV": null, "lower_mark_eV": null, "upper_mark_eV": -2.7}, "Pa 5f": {"electrons_per_atom": 1.9, "centre_eV": -1.08, "lower_mark_eV": -3.1, "upper_mark_eV": 0.0}, "I 5p": {"electrons_per_atom": 5.2, "centre_eV": -2.81, "lower_mark_eV": -4.2, "upper_mark_eV": -1.9}, "Br 4p": {"electrons_per_atom": 5.3, "centre_eV": -3.39, "lower_mark_eV": -4.5, "upper_mark_eV": -2.3}}, "shares_within_0.3_eV_of_the_valence_band_top_percent": {"Pa 5f": 99}, "shares_within_0.3_eV_of_the_conduction_band_bottom_percent": {"Pa 5f": 85, "I 5p": 8, "Br 4p": 3, "Tl 6p": 1, "the rest": 2}, "shares_of_the_highest_filled_state_percent": {"Pa 5f": 99}, "shares_of_the_lowest_empty_state_percent": {"Pa 5f": 87, "I 5p": 7, "Tl 6p": 2, "Br 4p": 1, "the rest": 3}, "other_spins_edge_below_the_valence_band_top_eV": 1.61, "other_spins_edge_above_the_conduction_band_bottom_eV": 0.42, "top_and_bottom_have_opposite_spins": false}, "ground_state": {"method": "r²SCAN+rVV10", "program": "our DFT code", "energy_above_hull_meV_per_atom": 24, "magnetic_order": "ferromagnetic", "kind_of_order_is_decided_in_this_method": false}, "notes_on_the_results": {"notes": ["Part of Tl 6p lies far down, among the s bands, which pull its lower mark down to −13.3 eV, and can pull its centre too, which comes out at −4.71 eV, so neither is given as a value.", "Part of Pa 6d lies far down, among the s bands, which pull its lower mark down to −13.8 eV, and can pull its centre too, which comes out at −4.89 eV, so neither is given as a value.", "The remaining notes are on the crystal's structure and ground state.", "The ground state's moments on protactinium are the spins alone, without the orbital moments that spin–orbit coupling brings. The real moments on protactinium, and their order, may be quite different, or they may vanish.", "The magnetic order is undecided, since the lowest states are too close to rank with confidence. The spins lie 7.8 Å or more apart and hardly couple, so they would be paramagnetic at all but the lowest temperatures.", "The gap depends on the order: in r²SCAN+rVV10 and on the same k-points, another state, with opposed spins and no net moment, has a gap that is 0.08 eV wider."]}, "run_times": {"this_property": ["Our DFT code, r²SCAN+rVV10 single point with density of states (9 atoms, 5×5×5 k-mesh, 10×10×10 k-mesh for the density of states, spin-polarised): 3.0 min on 16 vCPUs (Intel Xeon)."]}}